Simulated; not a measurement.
{"formula": "YNb3S6", "space_group": "P6_3/mcm", "property": "surface energy and band edges", "of": {"face": "(1 0 -1 0)", "termination": "NbS2, with YNbS2 at 1.69 Å beneath it as cut"}, "method": {"name": "r²SCAN on a slab, with HSE06 for the band edges that are marked so", "program": "dft", "known_error": "In our tests on ten faces, ionisation energies were on average 0.4 eV off in HSE06 and 0.8 in r²SCAN, and up to 1.1 and 1.7 too low (MgO), and seven faces' affinities 0.3 and 0.4 eV off on average, and up to 0.9 and 1.2; the surface energy is untested."}, "notes": ["The band edges are the crystal's own, and leave out the face's states in the gap.", "The cut breaks 10.0 Nb–S (2.49 Å) bonds per nm², besides 10.0 Nb–Nb (3.36 Å) contacts, for the two new faces together.", "The slab is bare and stoichiometric. A learned potential (PET-OMat) chose its cut and starting positions, from which r²SCAN relaxed it, with its middle held. A reconstruction may have been missed."], "structure": {"cell": {"a": 5.821, "c": 13.78}, "sites": [["Y", "2b", 0, 0, 0], ["Nb", "2a", 0, 0, 0.25], ["Nb", "4c", "1/3", "2/3", 0.25], ["S", "12k", 0.3374, 0, 0.136]], "relaxed_in": "r²SCAN", "starting_structure": "a guess, made by putting other elements into another crystal's structure, and relaxing or resizing it with learned potentials", "slab": {"atoms": 80, "thickness_A": 20.2, "surface_cell": {"a": 5.82, "b": 13.78, "gamma": 90.0}}}, "values": {"surface_energy_J_per_m2": 1.32, "ionisation_energy_eV": 4.26, "electron_affinity_eV": 3.74, "ionisation_energy_hse06_eV": 4.43, "electron_affinity_hse06_eV": 3.58, "gap_at_face_eV": 0.2, "empty_surface_states_below_conduction_bottom_eV": 0.32, "tensile_surface_stress_averaged_over_directions_N_per_m": 0.4, "outer_atoms_move_out_from_slab_middle_A": {"Nb": -0.28, "S": 0.09}}, "ground_state": {"method": "r²SCAN", "program": "dft", "energy_above_hull_meV_per_atom": 0, "magnetic_order": "none"}, "notes_on_the_results": {"notes": ["The remaining notes are on the crystal's structure and ground state.", "At its size, the gap in r²SCAN is typically 20 to 40% too narrow, by our tests, and can be under half the real one."]}, "run_times": {"this_property": ["The learned potential PET-OMat, first guess at the structure, which DFT may not use (20 atoms): 16 s on 4 vCPUs (AMD EPYC).", "The learned potential PET-OMat, screening and relaxations of candidate slabs, 4 runs: from 61 s (at most 128 atoms, 1 face) to 7.2 min (at most 128 atoms, 13 faces) on 16 vCPUs, summing to 13 min.", "r²SCAN relaxation in a fixed cell, 10 runs (cell with vacuum): from 26 s (40 atoms, 12 k-points, 5 steps) to 6.2 min (120 atoms, 14 k-points, 9 steps) on 16 vCPUs, summing to 22 min.", "r²SCAN relaxation in a fixed cell (200 atoms, 14 k-points, cell with vacuum, 6 steps): 6.4 min on 32 vCPUs (AMD EPYC).", "r²SCAN single point, 18 runs: from 11 s (40 atoms, 45 k-points) to 8.4 min (200 atoms, 20 k-points, cell with vacuum) on 16 vCPUs, summing to 34 min.", "r²SCAN single point, 2 runs (20 atoms): 31 s (105 k-points) and 33 s (80 k-points) on 4 vCPUs (AMD EPYC).", "r²SCAN single point with band energies, 2 runs (80 atoms, bands at 18 k-points, cell with vacuum): 68 s (15 k-points) and 1.7 min (60 k-points) on 16 vCPUs (AMD EPYC).", "r²SCAN single point with band energies, 2 runs (20 atoms, bands at 1 k-point): 13 s (50 k-points) and 14 s (75 k-points) on 4 vCPUs (AMD EPYC).", "HSE06 single point with band energies (20 atoms, 50 k-points, bands at 1 k-point): 29 s on 16 vCPUs (AMD EPYC).", "HSE06 single point (20 atoms, 50 k-points): 68 s on 16 vCPUs (AMD EPYC).", "HSE06 single point, 4 runs (cell with vacuum): from 99 s (40 atoms, 8 k-points) to 13 min (120 atoms, 4 k-points) on 16 vCPUs (AMD EPYC), summing to 22 min.", "Together these used 29 vCPU-hours.", "These runs were for 4 cuts of its faces together."]}}